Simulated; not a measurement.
{"material": "Cu₂Sb with Pd on 8 of 16 Cu sites", "family": "alloyed compounds of solder joints and wire bonds", "design": {"compound": "Cu2Sb", "pad_additive": "Pd", "pad_percent": 50, "solder_additive": "none", "solder_percent": 10}, "formula": "CuPdSb", "started_from": "a measured structure of the plain compound (Zeitschrift für Kristallographie 171, 23, 1985; Crystallography Open Database 9008317)", "space_group_of_that_start": "P4/nmm", "method": "r²SCAN, at 0 K, with the cell and atoms relaxed and without spin–orbit coupling", "check_against_measurements": {"summary": "For plain compounds the change of volume passed its check against diffraction, where differences between two missed by 1.6 percentage points (root mean square, 106 crystals), or 2.1 for those of Fe and Co (19). So did an additive's effect on it in alloys without Fe or Co, missing by 0.8 in 10 series. The heat was compared with calorimetry on 52 crystals, and on 11 additions, whose effects it missed by 3.7 kJ for each mole of atoms, against a bar of 2.5, and the energy above rivals is unchecked.", "properties": {"change of volume": {"bar": "missed, with an error in an additive's effect of 1.01 percentage points in alloys with Fe or Co, the only ones that missed, against a bar of 1 and 1.7 for predicting no change", "least_change_taken_as_resolved": "2.2 percentage points"}, "heat of reaction": {"bar": "missed, with an error in a change of 11 kJ for each mole of atoms, against a bar of 8 and 27 for predicting no change", "least_change_taken_as_resolved": "11.1 kJ/mol of atoms"}}}, "warnings": "The compound is in the lowest of the ordered structures that were tried, which isn't always the one that is known, and it may form only when hot or under pressure. Most measured compounds of Cu, Ni, Fe and Co give out more heat than is calculated, so a positive heat needn't mean that one doesn't form. The rivals are the elements and a list of binary compounds, calculated in the same way, with no solid solutions or ternary compounds. Phonons aren't tested.", "volume_change_on_forming_from_the_solid_elements_percent": -11.51, "heat_of_formation_kJ_per_mole_of_atoms": -20.86, "energy_above_its_rivals_kJ_per_mole_of_atoms": 7.2, "rivals_lowest_mixture_by_shares_of_the_atoms": {"Cu": 0.333, "PdSb": 0.667}, "largest_move_of_an_atom_on_relaxing_angstrom": 0.15, "largest_strain_of_the_cells_shape_percent": 2.5, "passes_the_test_of_stability": true, "test_of_stability": "On relaxing, no atom moves by over 0.6 Å and the cell's shape strains by at most 12%. The crystal also lies at most 5 kJ for each mole of atoms above its rivals, or, if the compound without additives already lies above its own rivals, at most 5 kJ more than that.", "volume_cubic_angstrom_per_atom": 17.097, "density_g_per_cm3": 9.445, "structure_before_relaxing": {"cell_angstrom": [[7.4225, 0.0, 0.0], [0.0, 4.069, 0.0], [-2.9612, 0.0, 6.8062]], "symbols": ["Cu", "Cu", "Pd", "Cu", "Sb", "Sb", "Pd", "Pd", "Cu", "Pd", "Sb", "Sb"], "fractional_positions": [[0.875, 0.75, 0.875], [0.125, 0.25, 0.125], [0.26, 0.75, 0.99], [0.24, 0.25, 0.51], [0.475, 0.75, 0.775], [0.025, 0.25, 0.725], [0.375, 0.75, 0.375], [0.625, 0.25, 0.625], [0.76, 0.75, 0.49], [0.74, 0.25, 0.01], [0.975, 0.75, 0.275], [0.525, 0.25, 0.225]]}, "structure_after_relaxing": {"cell_angstrom": [[7.5103, 0.0, -0.1307], [0.0, 4.014, 0.0], [-3.1159, -0.0, 6.8597]], "symbols": ["Cu", "Cu", "Pd", "Cu", "Sb", "Sb", "Pd", "Pd", "Cu", "Pd", "Sb", "Sb"], "fractional_positions": [[0.88001, 0.75, 0.87648], [0.11999, 0.25, 0.12352], [0.26075, 0.75, 0.97003], [0.22778, 0.25, 0.50406], [0.49067, 0.75, 0.77605], [0.03413, 0.25, 0.72383], [0.36507, 0.75, 0.37585], [0.63493, 0.25, 0.62415], [0.77222, 0.75, 0.49594], [0.73925, 0.25, 0.02997], [0.96587, 0.75, 0.27617], [0.50933, 0.25, 0.22395]]}, "additives_sites": "One ordered arrangement, the lowest that the learned potential PET-MAD found on relaxing candidates. It also gave the starting volume.", "unused_percentage": "Where the design's additive is \"none\", nothing is added, and the percentage beside it has no effect.", "run_times": ["search of arrangements with the learned potential PET-MAD (24 atoms): 76 s on 16 vCPUs (AMD EPYC).", "r²SCAN relaxation of the cell, 2 runs (12 atoms): 156 to 279 s each on 16 vCPUs (Intel Xeon).", "r²SCAN bands in the DFT code (12 atoms): 32 s on 16 vCPUs (Intel Xeon)."]}